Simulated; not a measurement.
{"formula": "NbN", "space_group": "P6_3/mmc", "property": "surface energy and work function", "of": {"face": "(0 0 0 1)", "termination": "half a plane of Nb, with N at 1.39 Å beneath it as cut"}, "method": {"name": "r²SCAN on a slab", "program": "dft", "known_error": "In our r²SCAN tests, work functions were 0.2 eV too low on average and up to 0.7 (37 faces of 16 crystals), and five elements' mean surface energies within 21% of measurement; compounds' are untested."}, "notes": ["The surface stress is rough: in our test on one face of a metal, it went from 0.8 to 1.9 N/m with the mesh and the thickness.", "The cut leaves half of one plane on each side, and a face that ends in a whole plane can have very different values.", "The cut breaks 65.5 Nb–Nb (2.97 to 3.27 Å) and 39.3 Nb–N (2.21 Å) bonds per nm², for the two new faces together.", "The slab is bare and stoichiometric. A learned potential (PET-OMat) chose its cut and starting positions, from which r²SCAN relaxed it. A reconstruction may have been missed, and no other thickness was tried.", "The remaining notes are on the crystal's structure and ground state.", "A real form can lie above another if it is made at high pressure or temperature. DFT can also misrank two forms, as r²SCAN puts rutile above anatase, and hcp Co above bcc."], "structure": {"cell": {"a": 2.97, "c": 5.58}, "sites": [["Nb", "2c", "1/3", "2/3", 0.25], ["N", "2a", 0, 0, 0]], "relaxed_in": "r²SCAN", "starting_structure": "a measured one from the Crystallography Open Database", "slab": {"atoms": 24, "thickness_A": 16.7, "surface_cell": {"a": 2.97, "b": 5.14, "gamma": 90.0}}}, "values": {"surface_energy_J_per_m2": 3.25, "work_function_eV": 4.05, "tensile_surface_stress_averaged_over_directions_N_per_m": -2.6, "outer_atoms_move_out_from_slab_middle_A": {"Nb": -0.4}}, "measured": ["Measured on NbN (phase not stated): work function 3.92 eV."], "ground_state": {"method": "r²SCAN", "program": "dft", "energy_above_hull_meV_per_atom": 27, "magnetic_order": "none"}, "notes_on_the_results": {"notes": ["The remaining notes are on the crystal's structure and ground state.", "The crystal lies 27 meV per atom above another structure of this formula, one built by analogy with a form of TaN, in space group P-62m."]}, "run_times": {"this_property": ["The learned potential PET-OMat, screening and relaxations of candidate slabs, 3 runs (at most 112 atoms): from 25 s (1 face) to 73 s (13 faces) on 16 vCPUs, summing to 2.2 min.", "r²SCAN relaxation in a fixed cell, 4 runs (cell with vacuum): from 53 s (24 atoms, 91 k-points, 5 steps) to 6.2 min (56 atoms, 42 k-points, 6 steps) on 16 vCPUs (AMD EPYC), summing to 12 min.", "r²SCAN single point, 6 runs: from 11 s (8 atoms, 2,508 k-points) to 1.8 min (56 atoms, 90 k-points, cell with vacuum) on 16 vCPUs, summing to 4.4 min.", "r²SCAN single point, 2 runs (4 atoms): 34 s (4,940 k-points) and 47 s (4,788 k-points) on 4 vCPUs (Intel Xeon).", "Together these used 5.2 vCPU-hours.", "These runs were for 4 cuts of its faces together."]}}